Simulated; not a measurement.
{"property": "core-level binding energies and their shifts (XPS)", "surface": "bare β-Si₃N₄(0001)", "species": "SiCl4 (silicon tetrachloride), after a reaction on the surface. It is split into Cl3Si (bonded to the surface's N and Si) and Cl (bonded to the surface's Si). Within the adsorbate 1 Si–Cl bond opened.", "structure_from": "r²SCAN+rVV10 in our DFT code relaxed it, after a search with a learned potential. That search was for the whole adsorbate and met this product on the way, so other products may lie lower, and the barrier to it wasn't calculated. In that functional it lies at -3.32 eV from the clean slab and the free adsorbate.", "series": ["Core levels of the products of the adsorption of the chlorosilanes on bare β-Si₃N₄(0001), changing the number of Cl", "Core levels of the products of the adsorption of the methylchlorosilanes on bare β-Si₃N₄(0001), changing the number of Cl", "Core levels of the products of the adsorption of the compounds SiX4 on bare β-Si₃N₄(0001), changing the ligands", "Core levels of the products of the adsorption of the compounds MCl4 on bare β-Si₃N₄(0001), changing the central atom M", "Core levels of the products of the adsorption of SiCl4 on β-Si₃N₄(0001), changing how the surface is ended"], "slab": "The slab was cut from the bulk crystal, with five atomic planes. Its lowest layers are held at the bulk's places, and their cut bonds are capped with H. Its top was annealed with the learned potential PET-MAD-S 1.6, and r²SCAN+rVV10 then chose among several forms. Here its cell has 46 Si, 60 N, 18 H and 4 Cl in all, on 1.50 nm², which makes 0.67 of the added species per nm². This is the cleaved face, whose threefold Si and twofold N atoms have states in the gap. The crystal's own narrow channels run straight through the slab, to its held back. The clean face is metastable, as a rearranged form of a slab of 123 atoms lies about 1.5 eV lower in r²SCAN+rVV10.", "definition": "A binding energy is the energy that takes one electron out of that atom's core shell, with the other electrons relaxed and the nuclei held, as in the main line of an X-ray photoelectron spectrum (XPS). It counts from the clean face's vacuum level, with the substrate's own lines held where they are on the clean face, as spectra are aligned in practice. A measured spectrum counts from the sample's Fermi level, and so lies several eV lower, so it's the distances between the lines here, the substrate's included, that compare with one. A shift is this line less the other, so that a positive one is a higher binding energy. Its initial-state part is the change in the depth of the shell's Kohn–Sham level without a hole, and its final-state part is the rest, which is negative where the hole is better screened. Satellites, multiplets and vibrations are left out.", "method": "Plane-wave PAW DFT in VASP 6.6.1, in r²SCAN, HSE06 and PBEsol, all on that one structure, with a cutoff of 450 eV, real-space projectors, Gaussian smearing of 0.05 eV, the Γ point, and the Coulomb kernel cut off across the vacuum. The PAW files are Si_GW, N_GW, H and Cl_GW. Each energy is the difference of two self-consistent total energies, with and without the hole (ΔSCF). The hole is spherical and has no spin, and the rest of the core is frozen. The runs have no spin. The electron leaves the slab. Our own classical correction turns the thin slab, with a hole in every cell, into a thick solid with one hole. It treats the hole as a charge in a layered dielectric (after Komsa and Pasquarello, Phys. Rev. Lett. 110, 095505, 2013), whose permittivity is the slab's own answer to a field in r²SCAN. With a hole the bands' fillings are held, with few or no empty bands, so VASP's warnings of too few bands and of their order are expected. The energy is minimised until a step gains under 3 meV, or for at most 16 steps (twice, if those still gain over 30), in PBEsol from the ground state's orbitals, and then in each other functional from the last one's. That aims at the state which grows out of the ground state, though where the hole pulls an empty level down, electrons can drift into it. Charges are Bader's, from critic2, and count the hole's own. They're only a rough guide to a shift, since a hole makes its atom's basin swell, and the border between two atoms of one element moves easily. So a species' gain of Bader electrons overstates what the hole draws from the slab, most of all where its atom is bonded to the surface. A bond here is a distance within about 0.4 Å of the sum of two covalent radii.", "scale": "The calculation gives only differences, so each functional is made to match one measured line of each element, which no shift depends on: Si 2p3/2 at 107.1 eV in SiH4 gas (our estimate from the 107.3 eV that Ozaki et al., 2016 give for Si 2p, which we take for the doublet's centre); Cl 2p3/2 at 207.39 eV in HCl gas (as given by Beach, 1985); N 1s at 405.52 eV in NH3 gas (as given by Jana and Herbert, 2023).", "known_errors": "Our lab check was on OH, water and small molecules on oxides, half of them on TiO₂. r²SCAN missed 14 measured shifts between two lines of one element in one sample by 0.30 eV on average, or 11% of their mean size (HSE06 by 0.31 eV and PBEsol by 0.29 eV), and by 1.1 at most, and had the right sign in 14 of the 14 of 0.2 eV or more. It missed 4 distances between lines of unlike elements by 0.34 eV on average, or 0.16% (HSE06 by 0.26 eV and PBEsol by 0.53 eV), and by 0.5 at most. That met our own marks. It had no case like this one, with such a species on this sort of substrate, so these values' errors may be larger. On the molecules by which we chose the PAW files, r²SCAN's shifts differed on average from those of all-electron PySCF, whose whole core relaxes, by 0.18 eV for Si (7%; 6 molecules; 0.11 eV in the final-state part alone), 0.09 eV for Cl (3%; 7 molecules; 0.03 eV in the final-state part alone) and 0.04 eV for N (1%; 8 molecules; 0.02 eV in the final-state part alone). In tests on a few insulators and semiconductors, a line moved by 0.03 eV on average and 0.16 at most with the holes twice as far apart, at the same coverage (21 holes, in PBEsol); by 0.03 eV on average and 0.10 at most with a thicker slab (9 holes, in PBEsol); by 0.01 eV on average and 0.08 at most with a finer k-mesh (15 holes, in PBEsol); by 0.03 eV on average and 0.13 at most with a cutoff of 600 eV and exact projectors (9 holes, in r²SCAN). Between our thin slabs of one compound, the distance of the substrate's own lines from each other varies by up to about 0.4 eV (0.7 in SrTiO₃). No shift of a surface species from a free molecule was checked against measurements, and such a one also has the error of the face's vacuum level. The lines are for this coverage, and include the field of the species in the other cells. In three PBEsol tests outside metals, a quarter of the coverage moved a line by 0.14 to 0.37 eV, or 14 to 27% of the species' change to the vacuum level. A line also depends on its structure: bonds 0.02 Å shorter moved one molecule's Hf 4f by 0.22 eV.", "substrate": {"about": "Its own lines are of a hole on one atom near the clean slab's middle, which is only 3 Å under its outermost atoms, moved by their initial-state shifts to the mean of that element's atoms there.", "binding_energy_eV": {"Si 2p3/2": {"r²SCAN": 106.81, "HSE06": 106.81, "PBEsol": 106.73}, "N 1s": {"r²SCAN": 402.64, "HSE06": 402.66, "PBEsol": 402.81}}, "standard_deviation_of_those_atoms'_levels_in_r²SCAN_eV": {"Si": 0.15, "N": 0.25}, "electronic_permittivity_in_the_slab's_middle_in_r²SCAN": 4.3, "change_of_the_vacuum_level_from_the_clean_face's_in_r²SCAN_eV": -0.28}, "lines": [{"line": "Si 2p3/2", "atom": "Si1", "which_is": "Si in Cl3Si, bonded to 3 Cl, and to N of the surface", "atoms_like_it_with_itself": 1, "bond_lengths_ang": {"Cl": [2.0, 2.02, 2.15], "surface N": [1.71]}, "height_over_the_clean_face's_outermost_heavy_atom_ang": 1.4, "binding_energy_eV": {"r²SCAN": 109.27, "HSE06": 109.37, "PBEsol": 109.04}, "shifts": [{"from": "the substrate's own line", "eV": {"r²SCAN": 2.46, "HSE06": 2.55, "PBEsol": 2.31}, "initial-state_part_in_r²SCAN_eV": 2.42, "final-state_part_in_r²SCAN_eV": 0.04}, {"from": "free SiCl4's Si bonded to 4 Cl", "eV": {"r²SCAN": -0.93, "HSE06": -0.91, "PBEsol": -0.95}, "initial-state_part_in_r²SCAN_eV": 0.38, "final-state_part_in_r²SCAN_eV": -1.31}], "in_r²SCAN": {"bader_charge_without_and_with_the_hole_e": [2.93, 2.46], "species'_gain_of_bader_electrons_with_the_hole": 0.46, "correction_for_the_hole's_images_already_included_eV": 2.1}}, {"line": "Cl 2p3/2", "atom": "Cl2", "which_is": "Cl, bonded to Si of the surface", "atoms_like_it_with_itself": 1, "bond_lengths_ang": {"surface Si": [2.02]}, "height_over_the_clean_face's_outermost_heavy_atom_ang": 1.4, "binding_energy_eV": {"r²SCAN": 204.96, "HSE06": 204.94, "PBEsol": 205.0}, "shifts": [{"from": "free SiCl4's Cl bonded to Si", "eV": {"r²SCAN": -1.75, "HSE06": -1.78, "PBEsol": -1.7}, "initial-state_part_in_r²SCAN_eV": -0.45, "final-state_part_in_r²SCAN_eV": -1.3}], "in_r²SCAN": {"bader_charge_without_and_with_the_hole_e": [-0.74, 0.01], "species'_gain_of_bader_electrons_with_the_hole": 0.21, "correction_for_the_hole's_images_already_included_eV": 2.04}}, {"line": "Cl 2p3/2", "atom": "Cl3", "which_is": "Cl in Cl3Si, bonded to Si, and to Si of the surface", "atoms_like_it_with_itself": 1, "bond_lengths_ang": {"Si": [2.15], "surface Si": [2.31]}, "height_over_the_clean_face's_outermost_heavy_atom_ang": 1.7, "binding_energy_eV": {"r²SCAN": 206.66, "HSE06": 206.65, "PBEsol": 206.57}, "shifts": [{"from": "free SiCl4's Cl bonded to Si", "eV": {"r²SCAN": -0.05, "HSE06": -0.07, "PBEsol": -0.13}, "initial-state_part_in_r²SCAN_eV": 1.57, "final-state_part_in_r²SCAN_eV": -1.62}], "in_r²SCAN": {"bader_charge_without_and_with_the_hole_e": [-0.75, -0.05], "species'_gain_of_bader_electrons_with_the_hole": 0.23, "correction_for_the_hole's_images_already_included_eV": 2.09}}, {"line": "Cl 2p3/2", "atom": "Cl4", "which_is": "Cl in Cl3Si, bonded to Si", "atoms_like_it_with_itself": 2, "bond_lengths_ang": {"Si": [2.0]}, "height_over_the_clean_face's_outermost_heavy_atom_ang": 1.7, "binding_energy_eV": {"r²SCAN": 205.63, "HSE06": 205.62, "PBEsol": 205.61}, "shifts": [{"from": "free SiCl4's Cl bonded to Si", "eV": {"r²SCAN": -1.09, "HSE06": -1.1, "PBEsol": -1.08}, "initial-state_part_in_r²SCAN_eV": 0.2, "final-state_part_in_r²SCAN_eV": -1.29}], "in_r²SCAN": {"bader_charge_without_and_with_the_hole_e": [-0.72, 0.01], "species'_gain_of_bader_electrons_with_the_hole": 0.19, "range_of_the_like_atoms'_initial-state_shifts_from_this_one_eV": [0.0, 0.26], "correction_for_the_hole's_images_already_included_eV": 2.13}}, {"line": "Si 2p3/2", "atom": "Si5", "which_is": "surface Si bonded to 3 N, and to Cl of the species", "atoms_like_it_with_itself": 1, "bond_lengths_ang": {"N": [1.61, 1.74, 1.77], "species Cl": [2.31]}, "height_over_the_clean_face's_outermost_heavy_atom_ang": -0.3, "binding_energy_eV": {"r²SCAN": 107.32, "HSE06": 107.41, "PBEsol": 107.2}, "shifts": [{"from": "the substrate's own line", "eV": {"r²SCAN": 0.51, "HSE06": 0.6, "PBEsol": 0.48}, "initial-state_part_in_r²SCAN_eV": 0.57, "final-state_part_in_r²SCAN_eV": -0.06}], "in_r²SCAN": {"bader_charge_without_and_with_the_hole_e": [2.97, 2.75], "correction_for_the_hole's_images_already_included_eV": 1.88}}, {"line": "Si 2p3/2", "atom": "Si6", "which_is": "surface Si bonded to 3 N, and to Cl of the species", "atoms_like_it_with_itself": 1, "bond_lengths_ang": {"N": [1.72, 1.77, 1.77], "species Cl": [2.02]}, "height_over_the_clean_face's_outermost_heavy_atom_ang": -0.2, "binding_energy_eV": {"r²SCAN": 108.01, "HSE06": 108.04, "PBEsol": 107.86}, "shifts": [{"from": "the substrate's own line", "eV": {"r²SCAN": 1.2, "HSE06": 1.23, "PBEsol": 1.13}, "initial-state_part_in_r²SCAN_eV": 1.19, "final-state_part_in_r²SCAN_eV": 0.01}], "in_r²SCAN": {"bader_charge_without_and_with_the_hole_e": [3.03, 2.84], "correction_for_the_hole's_images_already_included_eV": 1.93}}, {"line": "N 1s", "atom": "N7", "which_is": "surface N bonded to 2 Si, and to Si of the species", "atoms_like_it_with_itself": 1, "bond_lengths_ang": {"Si": [1.77, 1.8], "species Si": [1.71]}, "height_over_the_clean_face's_outermost_heavy_atom_ang": -0.1, "binding_energy_eV": {"r²SCAN": 403.92, "HSE06": 403.97, "PBEsol": 404.02}, "shifts": [{"from": "the substrate's own line", "eV": {"r²SCAN": 1.28, "HSE06": 1.31, "PBEsol": 1.21}, "initial-state_part_in_r²SCAN_eV": 1.28, "final-state_part_in_r²SCAN_eV": 0.0}], "in_r²SCAN": {"bader_charge_without_and_with_the_hole_e": [-2.27, -1.71], "correction_for_the_hole's_images_already_included_eV": 1.97}}], "agreement_of_the_functionals": {"shifts_whose_sign_they_agree_on": 7, "shifts_whose_sign_they_disagree_on": 0, "other_shifts_within_0.1_eV_of_zero_in_one_or_more": 1, "their_mean_span": "0.10 eV, or 8% of the shifts' mean size"}, "clean_face's_top_atoms'_binding_energies_in_r²SCAN_eV": ["N bonded to 3 Si, 0.0 Å deep: 404.16", "Si bonded to 3 N, 0.5 Å deep: 107.24", "N bonded to 2 Si, 0.2 Å deep: 401.74", "Si bonded to 4 N, 1.6 Å deep: 106.64", "N bonded to 3 Si, 1.7 Å deep: 402.12", "N bonded to 3 Si, 1.7 Å deep: 402.98"], "structure": {"about": "In Å, with z along the outward normal. The atoms with lines are numbered, and the rest of the species and the slab's nearest atoms follow.", "cell_ang": [[13.158, 0.0, 0.0], [-6.579, 11.395, 0.0], [0.0, 0.0, 21.0]], "atoms": ["Si1 0.00 0.00 0.00", "Cl2 3.17 -1.57 0.07", "Cl3 -1.02 -1.85 0.36", "Cl4 -1.43 1.36 0.32", "Si5 -1.62 -2.75 -1.69", "Si6 2.53 -0.54 -1.54", "N7 0.79 -0.25 -1.50", "Cl 1.19 0.28 1.61", "N -0.90 -4.18 -1.61", "N 2.93 -1.35 -3.01", "N -1.17 -1.72 -3.02", "N 3.22 1.08 -1.41", "N -3.37 -2.77 -1.40", "Si -0.17 -0.30 -3.03", "N -1.18 1.08 -3.00", "Si -0.50 -4.98 -3.01", "Si -1.62 -2.55 -4.52", "Si 4.90 1.05 -1.85", "N 3.28 -3.88 -1.66", "Si -4.19 -1.33 -1.86", "N -0.86 3.52 -1.63", "Si 2.51 -0.55 -4.51", "Si -4.23 -4.19 -1.86", "N 0.79 -0.37 -4.49", "Si 3.68 -2.95 -3.00", "N -3.39 0.04 -1.63", "Si 2.43 2.52 -1.88", "N 1.26 2.35 -3.10", "N 5.69 -0.31 -1.61", "N -0.90 -4.12 -4.52", "N -3.35 -2.73 -4.50", "N -3.54 -5.11 -3.10"]}, "run_times": ["the ground state of a slab in VASP, in PBEsol and then r²SCAN and then HSE06, with its answer to a field (128 atoms): 1,120 s on 16 vCPUs (AMD EPYC).", "a core hole of a slab in VASP, in PBEsol and then r²SCAN and then HSE06, 7 runs (128 atoms): 677 to 1,275 s each on 16 vCPUs (AMD EPYC, Intel Xeon)."]}